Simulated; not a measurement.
{"formula": "GdScH2Br4", "space_group": "P-6m2", "property": "electric field gradients and quadrupole couplings", "method": {"name": "r²SCAN+rVV10", "program": "dft", "known_error": "In our tests on 74 crystals, none a known magnet or with a U, 83 quadrupole couplings lay typically 10% from the measured ones, but small ones can be far off, and in four salts with nearly degenerate d orbitals Fe's Mössbauer splittings were mostly 1.6 to 3 times too large."}, "notes": ["The gradients are for atoms at rest. Vzz is the tensor's principal value of largest size. A coupling is the size of eQVzz/h, for the isotope's tabulated quadrupole moment Q (Stone, IAEA, INDC(NDS)-0833, 2021). A site's number counts its element's sites in the structure's order.", "Spin–orbit coupling is left out, which can move the gradients at and beside Gd. In our tests it moved some heavy elements' by next to nothing, and Bi's in Bi₂Se₃ by over half.", "The gradient at Gd is less sure than the known error says: in our tests on three metals, Gd's was 0.4 to 1.6 times the measured one.", "The gradients are those of the magnetic state, whose order, uneven filling of the orbitals or slight distortion can give a site a gradient or an asymmetry that the structure's symmetry forbids. Where it makes a site's atoms differ, the largest is given. An NQR line leaves out the hyperfine field of that order, which would split it.", "Our tests had no ²H.", "The remaining notes are on the crystal's structure and ground state.", "The gap of a halide in r²SCAN+rVV10 is typically 25 to 35% too narrow, by our tests.", "r²SCAN+rVV10 can choose the wrong magnetic order, or give one to a crystal that really has none."], "structure": {"cell": {"a": 3.73, "c": 13.911}, "sites": [["Gd", "1a", 0, 0, 0], ["Sc", "1b", 0, 0, 0.5], ["H", "1c", "1/3", "2/3", 0], ["H", "1f", "2/3", "1/3", 0.5], ["Br", "2h", "1/3", "2/3", 0.3707], ["Br", "2i", "2/3", "1/3", 0.1411]], "relaxed_in": "r²SCAN+rVV10", "starting_structure": "a calculated one from the Open Quantum Materials Database"}, "values": {"sites": {"Gd": {"Vzz_1e21_V_per_m2": 9.08, "asymmetry": 0.0, "isotope": "155Gd", "quadrupole_coupling_size_MHz": 279, "highest_NQR_line_MHz": 139}, "Sc": {"Vzz_1e21_V_per_m2": 1.64, "asymmetry": 0.0, "isotope": "45Sc", "quadrupole_coupling_size_MHz": 8.71, "highest_NQR_line_MHz": 1.87}, "H1": {"Vzz_1e21_V_per_m2": -0.59, "asymmetry": 0.0, "isotope": "2H", "quadrupole_coupling_size_MHz": 0.041, "highest_NQR_line_MHz": 0.03}, "H2": {"Vzz_1e21_V_per_m2": -0.4, "asymmetry": 0.0, "isotope": "2H", "quadrupole_coupling_size_MHz": 0.027, "highest_NQR_line_MHz": 0.021}, "Br1": {"Vzz_1e21_V_per_m2": 2.15, "asymmetry": 0.0, "Vzz_axis": "along c", "isotope": "79Br", "quadrupole_coupling_size_MHz": 16.0, "highest_NQR_line_MHz": 8.02}, "Br2": {"Vzz_1e21_V_per_m2": 6.71, "asymmetry": 0.0, "Vzz_axis": "along c", "isotope": "79Br", "quadrupole_coupling_size_MHz": 50.1, "highest_NQR_line_MHz": 25.1}}}, "ground_state": {"method": "r²SCAN+rVV10", "program": "dft", "energy_above_hull_meV_per_atom": 23, "magnetic_order": "antiferromagnetic"}, "notes_on_the_results": {"notes": ["By Löwdin's projections, Br1's p orbital along the axis of Vzz holds 1.78 electrons, and the two across it 1.79 each on average; Br2's p orbital along the axis of Vzz holds 1.74 electrons, and the two across it 1.78 each on average. These counts move charge from anions to cations, so they compare only between sites with like neighbours, and to about 0.03 electron. In our tests an imbalance of under 0.2 electron followed the gradient poorly."]}, "run_times": {"this_property": ["r²SCAN+rVV10 single point with electric field gradients (32 atoms, 144 k-points, spin-polarised): 3.4 min on 16 vCPUs (Intel Xeon).", "r²SCAN+rVV10 single point (32 atoms, 144 k-points, spin-polarised): 6.8 min on 16 vCPUs (Intel Xeon).", "Together these used 2.7 vCPU-hours."]}}